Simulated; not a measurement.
{"formula": "Y8PtIn2", "space_group": "C2/m", "property": "plasma frequency and Fermi velocity", "method": {"name": "r²SCAN", "program": "The DFT code and BoltzTraP2 26.3.1", "known_error": "In our tests on 28 metals, its plasma frequencies missed the measured ones by 13% in the median and were mostly too high, most of all in the magnets Fe and FeSn, at 1.7 and 2.6 times the measured."}, "notes": ["BoltzTraP2 interpolated the bands from 494 irreducible k-points. The sums over the Fermi surface are at 300 K, without spin–orbit coupling. The plasma frequency is Drude's, unscreened. All electrons are taken to have one mean free path λ, which isn't calculated. Correlations that make electrons heavier are left out."], "values": {"plasma_frequency_eV": 1.76, "rms_fermi_velocity_1e5_m_per_s": 1.98, "resistivity_times_mean_free_path_1e-16_ohm_m2": 34.0, "lowest_plasma_frequency_eV": 1.65, "highest_plasma_frequency_eV": 1.91, "resistivity_times_mean_free_path_along_best_axis_1e-16_ohm_m2": 29.7, "resistivity_times_mean_free_path_along_worst_axis_1e-16_ohm_m2": 41.0}, "structure": {"cell": {"a": 19.268, "b": 5.083, "c": 6.717, "beta": 105.76}, "sites": [["Y", "4i", 0.0894, 0, 0.4497], ["Y", "4i", 0.1481, 0, 0.9892], ["Y", "4i", 0.2843, 0, 0.6802], ["Y", "4i", 0.4792, 0, 0.2138], ["Pt", "2a", 0, 0, 0], ["In", "4i", 0.3189, 0, 0.2506]], "relaxed_in": "r²SCAN", "starting_structure": "a calculated one from the Alexandria database"}, "ground_state": {"method": "r²SCAN", "program": "dft", "energy_above_hull_meV_per_atom": 88, "magnetic_order": "none"}, "notes_on_the_results": {"notes": ["The plasma frequency is 1.91 eV at 21° from the normal to the ab plane, 1.71 along b and 1.65 at 4° from [10−1], with a root mean square of 1.76. On their own k-mesh, these sums have 0.87 states per eV and atom at the Fermi level.", "The resistivity times λ is 29.7 × 10⁻¹⁶ Ω m² at 12° from the normal to the ab plane, 33.1 along b and 41.0 at 12° from a, with a harmonic mean of 34.0."]}, "run_times": {"this_property": ["r²SCAN single point with band energies, 5 runs (11 atoms, 144 k-points): from 14 s (bands at 70 k-points) to 66 s (bands at 320 k-points) on 16 vCPUs, summing to 2.5 min.", "BoltzTraP2, band interpolation and Boltzmann transport, 3 runs (11 atoms): from 3 s (7 bands, 70 irreducible k-points) to 3 s (8 bands, 494 irreducible k-points) on 4 vCPUs (AMD EPYC), summing to 9 s.", "Together these used 40 vCPU-minutes."]}}